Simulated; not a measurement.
{"subject": "4H-SiC with V on 2.78% of the Si sites (1.3×10²¹ cm⁻³)", "series": ["Dopants on 2.78% of the Si sites of 4H-SiC (1.3×10²¹ cm⁻³)", "V on Si in 4H-SiC"], "host": {"name": "4H-SiC", "space_group": "P6_3mc", "conventional_vectors_ang": {"a": [1.539, -2.665, 0.0], "b": [-3.078, 0.0, 0.0], "c": [0.0, 0.0, -10.077]}, "about": "Its lattice was relaxed beforehand in our DFT code, with r²SCAN.", "conduction_edge_at": "M", "valence_edge_at": "Γ"}, "cell": {"about": "One neutral dopant in a periodic cell with the undoped lattice, so the dopants form an ordered array, all of them substitutional, with no pairs, clusters or compensating defects. It doesn't show whether so much can be dissolved, or how much of it would be active in a real sample. In particular, one neutral dopant can't form a negative DX centre by taking another's electron.", "formula": "Si35C36V", "nearest_dopants_apart_ang": 9.2, "vectors_ang": [[9.233, 0.0, 0.0], [-4.617, 7.996, 0.0], [0.0, 0.0, 10.077]]}, "structure": {"method": "r²SCAN in VASP 6.6.1 (our patched build), on a k-mesh of 3×3×3, through Γ, with our own optimiser. PBEsol first relaxed 12 starts with no symmetry in a cell of 72 atoms: the dopant on each of the 2 distinct sites, and on the best one or two, with its neighbours moved out or in, with a bond broken in either of two ways, and shaken. r²SCAN then relaxed the lowest few there, each with the symmetry that it nearly had, and the best once more with no symmetry and a bond stretched. A form with less symmetry is taken only if it's lower by about 0.03 eV. In r²SCAN, a dopant whose valence differs from the replaced atom's began with a moment, and unless one is given lost it, or was lower without it. A hybrid's own relaxation, which wasn't run, might trap a carrier that this leaves free.", "site": "Si 2a, beside 4 C (quasi-cubic)", "point_group": "m", "keeps_the_site's_symmetry": false, "dopant's_move_ang": 0.05, "bonds_ang": ["C 1.954", "C 1.965", "C 1.965", "C 1.993"], "moment_bohr_magnetons": 1.0, "the_replaced_atom's_bonds_ang": ["C 1.883", "C 1.883", "C 1.883", "C 1.889"], "atoms_near_the_dopant_ang": ["V 0.000 0.000 0.000", "C 1.613 0.931 -0.590", "C -0.020 -1.867 -0.613", "C -1.626 0.916 -0.613", "C 0.010 0.006 1.993", "Si 1.543 0.891 -2.472", "Si -0.008 -1.799 -2.483", "Si -1.562 0.893 -2.483", "Si -1.549 2.664 0.053", "Si 1.533 -2.673 0.053", "C -0.007 -0.004 -3.085", "Si 3.086 -0.008 0.057", "Si 1.536 2.677 0.057", "Si -3.098 -0.007 0.054", "Si -1.555 -2.679 0.054", "Si -1.540 -0.889 2.568", "Si 1.540 -0.895 2.578", "Si -0.005 1.781 2.578", "C 3.068 -1.782 -0.575", "C -0.009 3.548 -0.575", "C -3.090 -1.784 -0.575", "C -1.545 2.662 1.940", "C 1.533 -2.669 1.940", "C 3.077 -0.005 1.944", "C 1.534 2.668 1.944", "C -3.082 -0.004 1.941", "C -1.545 -2.667 1.941"], "other_forms": [{"energy_over_it_eV": 0.11, "site": "Si 2a, beside 4 C (quasi-cubic)", "point_group": "3m", "keeps_the_site's_symmetry": true, "dopant's_move_ang": 0.04, "bonds_ang": ["C 1.960", "C 1.960", "C 1.960", "C 1.985"], "moment_bohr_magnetons": 1.0}, {"energy_over_it_eV": 0.13, "site": "Si 2b, beside 4 C (hexagonal)", "point_group": "3m", "keeps_the_site's_symmetry": true, "dopant's_move_ang": 0.01, "bonds_ang": ["C 1.960", "C 1.960", "C 1.960", "C 1.964"], "moment_bohr_magnetons": 1.0}], "notes": ["Another site or form lies close, and the other methods might prefer it."]}, "lattice_strain": {"method": "r²SCAN in VASP 6.6.1 (our patched build): the doped cell's stress, less the undoped cell's and corrected for the plane waves' cutoff and the forces left on its atoms, over the host's stiffness. This is the strain that would free the cell, to first order, averaged over the dopant's orientations. It includes the free carriers' own effect. The bands below are at the undoped lattice, and the gap's further change is the undoped host's under this strain, in r²SCAN.", "known_error": "Against measured lattices, for 17 dopants in Si, Ge, diamond, GaAs, GaSb and two oxides, the median error in the strain over the dopants' density was 0.25 Å³, or 9%, with every sign right, which passed our check. In those oxides, Nb's in SrTiO₃ was 1% too large, and Sn's in In₂O₃ 37% too small. It has no layered host.", "mean_linear_strain_percent": 0.178, "by_axis_percent": {"across c": 0.214, "along c": 0.105}, "linear_strain_over_the_dopants'_density_ang3": 1.32, "gap's_further_change_eV": 0.004}, "bands": {"method": "Each method is a self-consistent run in VASP 6.6.1 (our patched build) on the structure above, with a Gaussian smearing of 0.08 eV and no spin–orbit coupling. Our own script unfolds its orbitals by projecting them on the host's Bloch states. A doped cell's band edge is where most of the weight of the host's edge state has gone, so the dopant's own states may lie in the gap beyond it. Where the dopant splits degenerate states, an edge or valley is the mean of those that fold onto one k-point of the cell. Changes are from the same cell with no dopant, and an edge's own shift is against the mean potential at the cores of the host's atoms beyond the dopant's neighbours. A share on an atom is that of the weight within all the atoms' spheres. Carriers count as free where over half of their orbital (or 35%, if that gives a whole number of them) lies on the host's few states nearest the edge, or nearly all on its nearest dozen, and the edge itself holds some. Two filled orbitals that share one such state evenly count as one. The plane waves reach 430 eV, with the PAW files C_GW, Si_GW and V_sv. Levels are from the doped cell's valence edge, and their ranges are over the k-points that were run. The dopant's own are the states with over a quarter of their weight on it, within the energies that were looked at. For these levels, an edge that isn't well defined is taken as the undoped cell's, aligned by the potential at the cores, or, in a cell with no free carriers or partly filled band, as its lowest empty level, if that is higher.", "known_error": "Which of a dopant's carriers are bound, and its own levels, weren't checked against measurements, and one dopant in a cell can't be a mixture of charge states. Mo on 6.25% of In₂O₃'s In sites has no free electrons here in HSE06, though measured Mo-doped films have 2 to 5×10²⁰ cm⁻³. In our tests on F in ZnO and Al in Si, a cutoff of 620 eV with finer grids moved the meta-GGAs' change of gap, Fermi level and mass by at most 1%. For Al in 54 atoms of Si, a finer k-mesh moved HSE06's by 3%, 1% and under 1%. The array's shape matters. For 147 dopants in two shapes of cell, scaled to one concentration, r²SCAN's change of gap differed by a median of 0.012 eV (28% of it), and for one in ten by over 0.04 eV, or more than its own size. ", "HSE06, a screened hybrid": {"k_mesh": "2×2×2, shifted off Γ", "spin": "It was started with a moment, and the array's moments are all parallel. An edge's level is the two spins' mean.", "outcome": "It gives no free carriers.", "moment_bohr_magnetons": {"cell": 1.0, "in_the_dopant's_sphere": 1.0, "in_its_neighbours'": -0.09}, "undoped_gap_eV": 3.137, "gap_change_eV": 0.012, "conduction_edge": {"shift_eV": -0.075, "weight_kept_percent": 80, "on_the_dopant_percent": 33.0, "split_in_the_minority_spin_between": [{"shift_eV": -0.18, "weight_percent": 49}, {"shift_eV": 0.047, "weight_percent": 31}, {"shift_eV": 0.257, "weight_percent": 13}], "minority_spin_over_majority_eV": -0.033}, "valence_edge": {"shift_eV": -0.088, "weight_kept_percent": 92, "on_the_dopant_percent": 1.3, "minority_spin_over_majority_eV": 0.005}, "gap_between_the_cell's_filled_and_empty_bands_at_the_k_points_run_eV": 2.247, "impurity_bands_in_the_gap": [{"spin": "majority", "range_at_its_few_k_points_eV": [0.3, 0.5], "on_the_dopant_percent": 70, "on_its_neighbours_percent": 8, "can_hold_electrons": 1}, {"spin": "majority", "range_at_its_few_k_points_eV": [2.75, 2.94], "on_the_dopant_percent": 74, "on_its_neighbours_percent": 4, "can_hold_electrons": 1}, {"spin": "majority", "range_at_its_few_k_points_eV": [2.93, 3.52], "on_the_dopant_percent": 62, "on_its_neighbours_percent": 7, "can_hold_electrons": 1}], "dopant's_own_levels": [{"shell": "d", "lies": "in the gap", "spin": "majority", "mean_eV": 0.36, "range_eV": [0.3, 0.49], "filled_percent": 100, "on_the_dopant_percent": 70}, {"shell": "d", "lies": "in the gap", "spin": "majority", "mean_eV": 2.9, "range_eV": [2.75, 3.03], "filled_percent": 0, "on_the_dopant_percent": 73}, {"shell": "d", "lies": "in the conduction band", "spin": "majority", "mean_eV": 3.71, "range_eV": [3.38, 4.23], "filled_percent": 0, "on_the_dopant_percent": 45}, {"shell": "d", "lies": "in the conduction band", "spin": "minority", "mean_eV": 3.8, "range_eV": [3.16, 4.45], "filled_percent": 0, "on_the_dopant_percent": 55}, {"shell": "d", "lies": "in the conduction band", "spin": "minority", "mean_eV": 4.97, "range_eV": [4.8, 5.04], "filled_percent": 0, "on_the_dopant_percent": 39}], "energies_looked_at_eV": [-1.2, 6.6], "notes": ["The cell's own gap is narrower than that between these edges, since other states lie between them.", "Its k-mesh is too coarse to give a wide band's mean level or filling, and may part one such band into several entries."]}, "r²SCAN, a meta-GGA": {"k_mesh": "3×3×3, through Γ", "spin": "It was started with a moment, and the array's moments are all parallel. An edge's level is the two spins' mean.", "outcome": "It gives no free carriers.", "moment_bohr_magnetons": {"cell": 1.0, "in_the_dopant's_sphere": 0.97, "in_its_neighbours'": -0.08}, "undoped_gap_eV": 2.605, "gap_change_eV": 0.054, "conduction_edge": {"shift_eV": -0.03, "weight_kept_percent": 75, "on_the_dopant_percent": 31.0, "split_in_the_minority_spin_between": [{"shift_eV": -0.219, "weight_percent": 45}, {"shift_eV": 0.124, "weight_percent": 46}], "minority_spin_over_majority_eV": 0.054}, "valence_edge": {"shift_eV": -0.084, "weight_kept_percent": 92, "on_the_dopant_percent": 1.3, "minority_spin_over_majority_eV": 0.005}, "gap_between_the_cell's_filled_and_empty_bands_at_the_k_points_run_eV": 0.446, "impurity_bands_in_the_gap": [{"spin": "majority", "mean_eV": 1.17, "range_eV": [1.08, 1.29], "filled_percent": 100, "on_the_dopant_percent": 82, "on_its_neighbours_percent": 4, "can_hold_electrons": 1}, {"spin": "majority", "mean_eV": 1.83, "range_eV": [1.73, 1.9], "filled_percent": 0, "on_the_dopant_percent": 84, "on_its_neighbours_percent": 3, "can_hold_electrons": 1}, {"spin": "minority", "mean_eV": 2.48, "range_eV": [2.36, 2.56], "filled_percent": 0, "on_the_dopant_percent": 83, "on_its_neighbours_percent": 2, "can_hold_electrons": 1}, {"spin": "majority", "mean_eV": 2.57, "range_eV": [2.38, 2.87], "filled_percent": 0, "on_the_dopant_percent": 53, "on_its_neighbours_percent": 10, "can_hold_electrons": 1}], "dopant's_own_levels": [{"shell": "d", "lies": "in the gap", "spin": "majority", "mean_eV": 1.17, "range_eV": [1.08, 1.24], "filled_percent": 100, "on_the_dopant_percent": 82}, {"shell": "d", "lies": "in the gap", "spin": "majority", "mean_eV": 1.83, "range_eV": [1.73, 1.88], "filled_percent": 0, "on_the_dopant_percent": 84}, {"shell": "d", "lies": "in the conduction band", "spin": "majority", "mean_eV": 2.95, "range_eV": [2.41, 3.72], "filled_percent": 0, "on_the_dopant_percent": 48}, {"shell": "d", "lies": "in the conduction band", "spin": "minority", "mean_eV": 3.09, "range_eV": [2.36, 3.83], "filled_percent": 0, "on_the_dopant_percent": 60}, {"shell": "d", "lies": "in the conduction band", "spin": "minority", "mean_eV": 4.49, "range_eV": [4.2, 4.77], "filled_percent": 0, "on_the_dopant_percent": 31}], "energies_looked_at_eV": [-1.1, 6.2], "notes": ["The cell's own gap is narrower than that between these edges, since other states lie between them."]}, "TASK, a meta-GGA made for band gaps": {"k_mesh": "3×3×3, through Γ", "spin": "It was started with a moment, and the array's moments are all parallel. An edge's level is the two spins' mean.", "outcome": "It gives no free carriers.", "moment_bohr_magnetons": {"cell": 1.0, "in_the_dopant's_sphere": 1.11, "in_its_neighbours'": -0.16}, "undoped_gap_eV": 2.955, "conduction_edge": {"note": "It isn't well defined, since the dopant spreads its weight over levels that lie well apart.", "split_in_the_majority_spin_between": [{"shift_eV": -0.461, "weight_percent": 21}, {"shift_eV": 0.01, "weight_percent": 58}, {"shift_eV": 0.327, "weight_percent": 8}, {"shift_eV": 0.852, "weight_percent": 9}]}, "valence_edge": {"shift_eV": -0.086, "weight_kept_percent": 92, "on_the_dopant_percent": 1.3, "minority_spin_over_majority_eV": 0.006}, "gap_between_the_cell's_filled_and_empty_bands_at_the_k_points_run_eV": 0.473, "impurity_bands_in_the_gap": [{"spin": "majority", "mean_eV": 1.3, "range_eV": [1.22, 1.42], "filled_percent": 100, "on_the_dopant_percent": 82, "on_its_neighbours_percent": 5, "can_hold_electrons": 1}, {"spin": "majority", "mean_eV": 1.98, "range_eV": [1.89, 2.05], "filled_percent": 0, "on_the_dopant_percent": 85, "on_its_neighbours_percent": 3, "can_hold_electrons": 1}, {"spin": "majority", "mean_eV": 2.78, "range_eV": [2.58, 3.11], "filled_percent": 0, "on_the_dopant_percent": 58, "on_its_neighbours_percent": 10, "can_hold_electrons": 1}, {"spin": "minority", "mean_eV": 2.89, "range_eV": [2.78, 2.97], "filled_percent": 0, "on_the_dopant_percent": 83, "on_its_neighbours_percent": 2, "can_hold_electrons": 1}], "dopant's_own_levels": [{"shell": "d", "lies": "in the gap", "spin": "majority", "mean_eV": 1.3, "range_eV": [1.22, 1.37], "filled_percent": 100, "on_the_dopant_percent": 82}, {"shell": "d", "lies": "in the gap", "spin": "majority", "mean_eV": 1.98, "range_eV": [1.89, 2.03], "filled_percent": 0, "on_the_dopant_percent": 85}, {"shell": "d", "lies": "in the conduction band", "spin": "majority", "mean_eV": 3.04, "range_eV": [2.65, 3.43], "filled_percent": 0, "on_the_dopant_percent": 57}, {"shell": "d", "lies": "in the conduction band", "spin": "minority", "mean_eV": 3.64, "range_eV": [2.78, 5.5], "filled_percent": 0, "on_the_dopant_percent": 59}], "energies_looked_at_eV": [-1.2, 6.5]}, "LAK, a meta-GGA made for gaps and bonding": {"k_mesh": "3×3×3, through Γ", "spin": "It was started with a moment, and the array's moments are all parallel. An edge's level is the two spins' mean.", "outcome": "It gives no free carriers.", "moment_bohr_magnetons": {"cell": 1.0, "in_the_dopant's_sphere": 0.99, "in_its_neighbours'": -0.09}, "undoped_gap_eV": 3.008, "conduction_edge": {"note": "It isn't well defined, since the dopant spreads its weight over levels that lie well apart.", "split_in_the_majority_spin_between": [{"shift_eV": -0.409, "weight_percent": 19}, {"shift_eV": -0.005, "weight_percent": 64}]}, "valence_edge": {"shift_eV": -0.085, "weight_kept_percent": 93, "on_the_dopant_percent": 1.4, "minority_spin_over_majority_eV": 0.004}, "gap_between_the_cell's_filled_and_empty_bands_at_the_k_points_run_eV": 0.716, "impurity_bands_in_the_gap": [{"spin": "majority", "mean_eV": 1.15, "range_eV": [1.07, 1.26], "filled_percent": 100, "on_the_dopant_percent": 82, "on_its_neighbours_percent": 5, "can_hold_electrons": 1}, {"spin": "majority", "mean_eV": 2.07, "range_eV": [1.98, 2.13], "filled_percent": 0, "on_the_dopant_percent": 85, "on_its_neighbours_percent": 3, "can_hold_electrons": 1}, {"spin": "minority", "mean_eV": 2.76, "range_eV": [2.64, 2.84], "filled_percent": 0, "on_the_dopant_percent": 85, "on_its_neighbours_percent": 2, "can_hold_electrons": 1}, {"spin": "majority", "mean_eV": 2.81, "range_eV": [2.68, 3.1], "filled_percent": 0, "on_the_dopant_percent": 57, "on_its_neighbours_percent": 10, "can_hold_electrons": 1}], "dopant's_own_levels": [{"shell": "d", "lies": "in the gap", "spin": "majority", "mean_eV": 1.15, "range_eV": [1.07, 1.22], "filled_percent": 100, "on_the_dopant_percent": 82}, {"shell": "d", "lies": "in the gap", "spin": "majority", "mean_eV": 2.07, "range_eV": [1.98, 2.11], "filled_percent": 0, "on_the_dopant_percent": 85}, {"shell": "d", "lies": "in the conduction band", "spin": "majority", "mean_eV": 3.18, "range_eV": [2.68, 4.06], "filled_percent": 0, "on_the_dopant_percent": 53}, {"shell": "d", "lies": "in the conduction band", "spin": "minority", "mean_eV": 3.37, "range_eV": [2.64, 4.16], "filled_percent": 0, "on_the_dopant_percent": 63}], "energies_looked_at_eV": [-1.1, 6.6]}, "agreement": "The methods agree on the number of free carriers. At the undoped lattice the gap widens in HSE06 and r²SCAN."}, "run_times": ["PBEsol relaxation of a doped cell in VASP, 12 runs (72 atoms): 474 to 917 s each on 8 vCPUs (AMD EPYC, Intel Xeon).", "r²SCAN relaxation of a doped cell in VASP, 6 runs (72 atoms): 378 to 2,975 s each on 32 vCPUs (AMD EPYC, Intel Xeon).", "r²SCAN bands of the doped cell in VASP (72 atoms): 683 s on 32 vCPUs (AMD EPYC).", "r²SCAN bands of the undoped cell in VASP (72 atoms): 254 s on 32 vCPUs (AMD EPYC).", "TASK bands of the doped cell in VASP (72 atoms): 1,004 s on 32 vCPUs (AMD EPYC).", "TASK bands of the undoped cell in VASP (72 atoms): 220 s on 32 vCPUs (AMD EPYC).", "LAK bands of the doped cell in VASP (72 atoms): 644 s on 32 vCPUs (AMD EPYC).", "LAK bands of the undoped cell in VASP (72 atoms): 433 s on 32 vCPUs (AMD EPYC).", "HSE06 bands of the doped cell in VASP (72 atoms): 4,346 s on 32 vCPUs (AMD EPYC).", "HSE06 bands of the undoped cell in VASP (72 atoms): 2,150 s on 32 vCPUs (AMD EPYC).", "r²SCAN stress of the doped cell in VASP (72 atoms): 1,266 s on 16 vCPUs (AMD EPYC).", "r²SCAN stress of the undoped cell in VASP (72 atoms): 300 s on 16 vCPUs (AMD EPYC)."]}